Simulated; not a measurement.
{"formula": "Hg4CdAs2I4", "space_group": "P2_1", "property": "band gap under pressure", "method": {"name": "r²SCAN+rVV10, from cells of slightly less and more volume with the shape and atoms relaxed, at 0 K", "program": "dft", "known_error": "In our tests of r²SCAN on nine mostly stiff crystals without moments, the gap's dE/d ln V was on average 1.0 eV from the measured one and its dE/dP 7 meV per GPa, though a soft crystal's error per GPa can be many times that."}, "notes": ["The slopes leave out spin–orbit coupling, which can change them.", "The remaining notes are on the crystal's structure and ground state.", "With spin–orbit coupling a gap in r²SCAN+rVV10 is usually too narrow, so it needn't be nearer the real one than the gap without."], "caution": "The crystal's structure or ground state is in some doubt; see the notes after the results.", "structure": {"cell": {"a": 7.933, "b": 12.98, "c": 8.115, "beta": 115.77}, "sites": [["Hg", "2a", 0.016, 0, 0.4411], ["Hg", "2a", 0.0357, 0.9616, 0.947], ["Hg", "2a", 0.1764, 0.2341, 0.8294], ["Hg", "2a", 0.4667, 0.4938, 0.0744], ["Cd", "2a", 0.4942, 0.7773, 0.4995], ["As", "2a", 0.1479, 0.4234, 0.8739], ["As", "2a", 0.1953, 0.0452, 0.7739], ["I", "2a", 0.1857, 0.1808, 0.2413], ["I", "2a", 0.1994, 0.7552, 0.5947], ["I", "2a", 0.3651, 0.752, 0.1238], ["I", "2a", 0.3795, 0.4846, 0.4457]], "relaxed_in": "r²SCAN+rVV10", "starting_structure": "a calculated one from the Materials Project"}, "values": {"gap_slope_with_pressure_meV_per_GPa": 120, "gap_slope_with_log_volume_eV": -3.24, "least_direct_gap_slope_with_log_volume_eV": -3.24, "hydrostatic_bulk_modulus_GPa": 27.1}, "ground_state": {"method": "r²SCAN+rVV10", "program": "dft", "energy_above_hull_meV_per_atom": 0, "band_gap_eV": 1.09, "band_gap_with_spin_orbit_eV": 0.97, "magnetic_order": "none"}, "notes_on_the_results": {"notes": ["With 2% less and more volume (steps of 0.02 in ln V), and the shape and atoms relaxed, the pressure changes by +0.56 and −0.52 GPa, which is a bulk modulus of 27.1 GPa. Each 1% of volume changes a by 0.54%, b by 0.46% and c by 0.29%, and the angles too.", "The r²SCAN+rVV10 gap changes by +66 meV when squeezed and by −63 meV when stretched, so dE/d ln V is −3.24 eV and dE/dP is 119.7 meV per GPa.", "The gap stays direct, so the least direct gap has nearly the same slope.", "The remaining notes are on the crystal's structure and ground state.", "The ground state's band edges weren't searched for again with spin–orbit coupling, so its gap with that may be too wide.", "At its size, the gap in r²SCAN+rVV10 is typically 20 to 40% too narrow, by our tests, and can be under half the real one."]}, "run_times": {"this_property": ["r²SCAN+rVV10 relaxation in a fixed cell, 9 runs (22 atoms, 48 k-points): from 37 s (1 step) to 3.6 min (5 steps) on 16 vCPUs, summing to 20 min.", "r²SCAN+rVV10 single point with band energies, 3 runs (22 atoms, 20 k-points, bands at 16 k-points): 31 to 32 s each on 16 vCPUs (Intel Xeon), summing to 95 s.", "Together these used 5.8 vCPU-hours."]}}